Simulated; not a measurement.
{"formula": "Pb3SnTe4", "space_group": "Pm-3m", "property": "a calculation that gave no result", "of": {"calculation": "band gap's change with temperature"}, "method": {"name": "the non-adiabatic theory of Allen, Heine and Cardona, with r²SCAN's electrons and harmonic phonons from displaced atoms in a supercell", "program": "dft"}, "notes": ["The remaining notes are on the crystal's structure and ground state.", "Without spin–orbit coupling, the gap in r²SCAN+rVV10 of a compound of Pb, Bi or Po can be far wider than the real one, as it is in PbTe and Bi₂Te₃.", "With spin–orbit coupling a gap in r²SCAN+rVV10 is usually too narrow, so it needn't be nearer the real one than the gap without."], "structure": {"cell": {"a": 6.454}, "sites": [["Pb", "3c", 0, 0.5, 0.5], ["Sn", "1a", 0, 0, 0], ["Te", "1b", 0.5, 0.5, 0.5], ["Te", "3d", 0.5, 0, 0]], "relaxed_in": "r²SCAN+rVV10", "starting_structure": "an ordered model of a disordered alloy, made by putting other elements into a structure from the Materials Project or the Crystallography Open Database and relaxing it with the learned potential PET-OMat"}, "ground_state": {"method": "r²SCAN+rVV10", "program": "dft", "energy_above_hull_meV_per_atom": 5, "magnetic_order": "none"}, "notes_on_the_results": {"notes": ["The long polar waves need the crystal's Born charges, which couldn't be had. In r²SCAN the least direct gap is under 0.3 eV, which is too small for us to rely on the response to a field."]}, "run_times": {"this_calculation": ["r²SCAN single point (8 atoms, 128 k-points): 5 s on 4 vCPUs (AMD EPYC).", "r²SCAN DFPT permittivity and Born charges with their ground state (8 atoms, 128 k-points, 686-point k-mesh for the density and further k-points of its own for the field's response): 32 s on 16 vCPUs (AMD EPYC).", "The learned potential PET-OMAD, relaxation, and quasi-harmonic phonons in supercells (8-atom unit cell): 51 s on 4 vCPUs (AMD EPYC).", "Together these used 12 vCPU-minutes."]}}